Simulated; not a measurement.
{"property": "how strain changes a hop's barrier", "host": "bcc Nb", "formula": "Nb", "defect": "an interstitial C", "symbol": "C_i", "method": "Plane-wave PAW DFT, in a supercell of 128 sites with 4×4×4 k-points, Methfessel–Paxton smearing of 0.2 eV and the defect's own symmetry, at 0 K and without vibrations, dispersion or spin–orbit coupling. The starts are the lowest form and the highest saddle of the lowest path for long-range travel that a search with elastic bands had found in r²SCAN, without strain and with an older build. PBEsol relaxed the atoms to 0.005 eV/Å without strain, and to 0.01 at each strain of the series. The saddle, to twice those forces, came from a minimum-mode search on 2×2×2 k-points that tested its curvature and order once but not its ends, and was mostly followed by relaxations across that mode and our own Newton steps along it. r²SCAN and RPBE each moved the atoms again, without strain. Each method has its own lattice and elastic constants, and its cutoff's middle is 390 eV in PBEsol, 450 eV in r²SCAN and 390 eV in RPBE. Each relaxed cell was searched for lower electronic states of that symmetry. A strained one starts from the unstrained structure and magnetic order, so another form may come lower under strain. Dipoles come from the stress less the perfect supercell's, averaged over the defect's own symmetry.", "known_error": "This kind missed its check against measurements. The main methods missed five measured migration volumes, all small and four of them in metals, by 93% of their mean size on average, and one in its sign. PBEsol came within 15% on average of ten activation volumes of diffusion in Cu, Ag, Au and Al, but those are mostly the vacancy's formation. Five interstitials' anisotropies at rest in bcc metals came within 4% on average, though four were measured only as one range. No compound or saddle's anisotropy was checked. The k-mesh suits the barrier and the migration volume, in which its error mostly cancels, but is coarse for each state's own relaxation volume and dipole. ", "definitions": "Strain and stress are positive in tension. The conventional cell's a lies along x and its b in the plane of x and y, and tensors are listed as xx, yy, zz, yz, xz and xy. The elastic dipole is minus the formation energy's slope in the strain, with the atoms' chemical potentials fixed. The relaxation volume is that energy's slope in the pressure, where 1 Å³ is 6.24 meV/GPa. It's the crystal's change of volume at a fixed number of sites. An atom's listed neighbours are only its nearest, and may leave out bonds that are over about a tenth longer. The barrier is the saddle's energy over the lowest form's, which needn't lie beside it, and leaves out the defect's formation. The migration dipole is the saddle's less the mean over the lowest form's orientations, and a positive migration volume means that pressure raises the barrier. Under biaxial strain the crystal is a film on the named plane with a free face, and under uniaxial stress a bar along the named direction with free sides, both by linear elasticity. Slopes are for the printed orientation under each equivalent plane or direction. The series takes at each sign the one that lowers the energy most, as if the defect could turn, and does so for the form and the saddle separately, so it gives the easiest copy of this hop, which needn't be enough for long-range travel. The barrier's slopes hold only while a strain splits the lowest form's orientations by less than kT.", "notes": ["PBEsol's C44 for niobium is about half the measured one.", "The test that the saddle is of first order didn't settle."], "host_crystal": {"space_group": "Im-3m", "a_b_c_Å": {"PBEsol": [3.271, 3.271, 3.271], "r²SCAN": [3.303, 3.303, 3.303], "RPBE": [3.329, 3.329, 3.329]}, "volume_per_atom_Å3": {"PBEsol": 17.51, "r²SCAN": 18.02, "RPBE": 18.45}, "bulk_modulus_GPa": {"PBEsol": 182, "r²SCAN": 175, "RPBE": 163}, "elastic_constants_in_PBEsol_GPa": {"C11": 265, "C12": 141, "C44": 15}}, "lowest_form": {"structure_in_PBEsol": {"point_group_within_0.04_Å": "4/mmm", "in_words": "One C lies between the sites, with 2 Nb at 2.05 Å and 4 Nb at 2.21 Å. The host's other largest moves are Nb by 0.42 Å and Nb by 0.42 Å.", "nearest_atoms_Å": ["C 0.00 0.00 0.00", "Nb 0.00 2.05 0.00", "Nb 0.00 -2.05 0.00", "Nb 1.56 0.00 1.56", "Nb -1.56 0.00 1.56", "Nb -1.56 0.00 -1.56", "Nb 1.56 0.00 -1.56"]}, "Bader_charges_and_volumes_in_PBEsol": "C -1.73 e and 10.2 Å³", "elastic_dipole_eV": {"PBEsol": [7.5, 15.7, 7.5, 0.0, 0.0, 0.0], "r²SCAN": [7.9, 14.9, 7.9, 0.0, 0.0, 0.0], "RPBE": [6.8, 14.1, 6.8, 0.0, 0.0, 0.0]}, "relaxation_volume_Å3": {"PBEsol": 9.0, "r²SCAN": 9.4, "RPBE": 9.1}}, "saddle": {"structure_in_PBEsol": {"point_group_within_0.04_Å": "-42m", "in_words": "One C lies between the sites, with 4 Nb at 2.05 Å.", "nearest_atoms_Å": ["C 0.00 0.00 0.00", "Nb -1.86 0.86 0.00", "Nb 0.00 -0.86 -1.86", "Nb 0.00 -0.86 1.86", "Nb 1.86 0.86 0.00"]}, "Bader_charges_and_volumes_in_PBEsol": "C -1.55 e and 10.8 Å³", "elastic_dipole_eV": {"PBEsol": [14.2, 5.3, 14.2, 0.0, 0.0, 0.0], "r²SCAN": [14.0, 5.6, 14.0, 0.0, 0.0, 0.0], "RPBE": [12.8, 5.4, 12.8, 0.0, 0.0, 0.0]}, "relaxation_volume_Å3": {"PBEsol": 9.8, "r²SCAN": 10.2, "RPBE": 10.2}}, "hop": {"largest_moves_between_its_ends": "C by (0.0, -1.6, 0.0) Å", "barrier_eV": {"PBEsol": 1.44, "r²SCAN": 1.39, "RPBE": 1.35}, "migration_dipole_eV": {"PBEsol": [3.9, -5.0, 3.9, 0.0, 0.0, 0.0], "r²SCAN": [3.7, -4.6, 3.7, 0.0, 0.0, 0.0], "RPBE": [3.6, -3.9, 3.6, 0.0, 0.0, 0.0]}, "migration_volume_Å3": {"PBEsol": 0.8, "r²SCAN": 0.9, "RPBE": 1.1}, "slopes_of_the_barrier": {"meV_per_%_of_biaxial_strain": {"(1 1 0), (1 -1 0), (0 1 -1), (0 1 1)": {"PBEsol": -42, "r²SCAN": -40, "RPBE": -37}, "(1 0 -1), (1 0 1)": {"PBEsol": 70, "r²SCAN": 66, "RPBE": 56}}, "meV_per_%_of_strain_under_uniaxial_stress": {"[1 0 0], [0 0 1]": {"PBEsol": -43, "r²SCAN": -40, "RPBE": -37}, "[0 1 0]": {"PBEsol": 77, "r²SCAN": 72, "RPBE": 64}}}, "classical_rates_with_an_assumed_prefactor_of_1e13_per_s": {"at_400_°C": {"log10_of_hops_per_s": {"PBEsol": 2.2, "r²SCAN": 2.6, "RPBE": 2.9}, "factor_at_1_GPa_of_pressure": {"PBEsol": 0.91, "r²SCAN": 0.91, "RPBE": 0.89}, "range_of_the_methods_in_decades": 0.7}}}, "agreement_of_the_methods": "Each of the defect's volumes and slopes has 3 methods. Of the 7 that aren't close to zero, they agree on every sign, and their range is a median 14% of the largest size.", "series_in_PBEsol": {"hydrostatic_pressure": {"volume_change_%": [-1.5, 0.0, 1.5], "pressure_GPa": [2.82, 0.0, -2.65], "lowest_form": {"mean_distance_from_C_to_its_6_nearest_Nb_Å": [2.151, 2.158, 2.165]}, "saddle": {"mean_distance_from_C_to_its_4_nearest_Nb_Å": [2.047, 2.053, 2.06]}, "barrier_eV": [1.454, 1.44, 1.425]}, "biaxial_strain_on_(1 1 0)_unless_another_is_named": {"strain_%": [-2.0, -1.0, 0.0, 1.0, 2.0], "stress_GPa": [-2.98, -1.47, 0.0, 1.09, 1.8], "volume_change_per_unit_strain": 0.49, "lowest_form": {"plane": ["(1 1 0)", "(1 1 0)", null, "(1 0 -1)", "(1 0 -1)"], "mean_distance_from_C_to_its_6_nearest_Nb_Å": [2.152, 2.155, 2.158, 2.159, 2.16]}, "saddle": {"plane": ["(1 0 -1)", "(1 0 -1)", null, "(1 1 0)", "(1 1 0)"], "mean_distance_from_C_to_its_4_nearest_Nb_Å": [2.064, 2.059, 2.053, 2.06, 2.065]}, "barrier_eV": [1.368, 1.403, 1.44, 1.465, 1.476]}, "uniaxial_stress_along_[1 0 0]_unless_another_is_named": {"strain_%": [-1.0, 0.0, 1.0], "stress_GPa": [-1.64, 0.0, 1.69], "volume_change_per_unit_strain": 0.3, "lowest_form": {"direction": ["[1 0 0]", null, "[0 1 0]"], "mean_distance_from_C_to_its_6_nearest_Nb_Å": [2.156, 2.158, 2.159]}, "saddle": {"direction": ["[0 1 0]", null, "[1 0 0]"], "mean_distance_from_C_to_its_4_nearest_Nb_Å": [2.06, 2.053, 2.059]}, "barrier_eV": [1.397, 1.44, 1.47]}}, "run_times": ["PBEsol relaxation and search for lower states of the perfect supercell, in the DFT code (128 atoms): 72 s on 32 vCPUs (AMD EPYC).", "PBEsol relaxation and search for lower states, in the DFT code (129 atoms): 410 s on 32 vCPUs (AMD EPYC 9755).", "PBEsol relaxations and searches for lower states under strain of the perfect supercell, in the DFT code, 5 runs (128 atoms): 153 to 947 s each on 32 vCPUs (AMD EPYC, Intel Xeon).", "PBEsol relaxations and searches for lower states under strain, in the DFT code, 3 runs (129 atoms): 541 to 2,178 s each on 32 vCPUs (AMD EPYC 9755, Intel Xeon).", "PBEsol saddle search, in the DFT code (129 atoms): 725 s on 32 vCPUs (AMD EPYC).", "PBEsol saddle search and search for lower states, in the DFT code (129 atoms): 245 s on 32 vCPUs (Intel Xeon).", "PBEsol saddle searches and searches for lower states under strain, in the DFT code, 3 runs (129 atoms): 820 to 2,424 s each on 32 vCPUs (AMD EPYC 9755, Intel Xeon).", "r²SCAN relaxation and search for lower states of the perfect supercell, in the DFT code (128 atoms): 108 s on 32 vCPUs (Intel Xeon).", "r²SCAN relaxation and search for lower states, in the DFT code (129 atoms): 568 s on 32 vCPUs (AMD EPYC).", "r²SCAN saddle search and search for lower states, in the DFT code (129 atoms): 798 s on 32 vCPUs (Intel Xeon).", "RPBE relaxation and search for lower states of the perfect supercell, in the DFT code (128 atoms): 79 s on 32 vCPUs (AMD EPYC).", "RPBE relaxation and search for lower states, in the DFT code (129 atoms): 262 s on 32 vCPUs (AMD EPYC).", "RPBE saddle search and search for lower states, in the DFT code (129 atoms): 423 s on 32 vCPUs (AMD EPYC 9755)."]}